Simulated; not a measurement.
{"formula": "Y4AgBiS8", "space_group": "R3m", "property": "lattice thermal conductivity", "of": {"temperature_K": 600}, "method": {"name": "the phonons' Boltzmann equation with three-phonon, four-phonon and isotope scattering, and wave-like tunnelling between branches, on forces from r²SCAN+rVV10", "program": "The DFT code, phono3py 4.13 and FourPhonon 1.3, with our own scripts for the force constants", "known_error": "In our test of r²SCAN near 300 K on 7 crystals with such strongly damped phonons, it was typically a factor of 1.4 from the measured value, and mostly too low."}, "notes": ["The crystal is taken as perfectly ordered, and any mixing of its elements on one kind of site, as in a solid solution, would usually lower the conductivity, and greatly if their masses differ widely.", "The conductivity is a mean over directions, for the perfect lattice as it is at 0 K, whether or not that survives to this temperature.", "The force constants were fitted to the forces in 100 randomly displaced supercells, with Born charges found by perturbation theory with r²SCAN.", "The strongest bonds set the cubic forces' share, which says little of a loosely held atom.", "The carriers' medians are weighted by the heat that each mode carries, and that of the free path needn't be the product of the other two. These medians follow whichever modes still carry the heat, so more scattering can raise them.", "Branches are counted from the lowest at each wavevector.", "The phonons' mesh has 729 wavevectors, and a listed mode's share of the heat is that of all its equivalent wavevectors together. The modes nearest Γ also stand for the longer waves that the mesh misses, so their shares, and those of the lowest frequencies, depend on the mesh. The four-phonon rates are sampled at random, so the lifetime and share of a mode that is scattered mostly that way can be far off.", "Tunnelling between branches is in the conductivity, and is left out of the shares of the heat and of the medians.", "An element's sites are numbered in the order in which the structure lists them.", "Wavevectors q are in the reciprocal axes of the conventional cell.", "The vibrations are calculated without spin–orbit coupling, which can shift them with such heavy atoms.", "The remaining notes are on the crystal's structure and ground state.", "r²SCAN+rVV10 puts Cu's and Ag's filled d levels too high, so such a compound's gap is typically 0.6 to 1.1 eV too narrow, and can close.", "With spin–orbit coupling a gap in r²SCAN+rVV10 is usually too narrow, so it needn't be nearer the real one than the gap without."], "caution": "Some of these results are doubtful; see the notes after them.", "structure": {"cell": {"a": 7.982, "c": 19.795}, "sites": [["Ag", "3a", 0, 0, 0], ["Y", "3a", 0, 0, 0.2557], ["Y", "9b", 0.1708, 0.8292, 0.4626], ["Bi", "3a", 0, 0, 0.6383], ["S", "3a", 0, 0, 0.3885], ["S", "3a", 0, 0, 0.871], ["S", "9b", 0.1599, 0.8401, 0.7172], ["S", "9b", 0.1748, 0.8252, 0.2074]], "relaxed_in": "r²SCAN+rVV10", "starting_structure": "a calculated one from the Alexandria database"}, "values": {"conductivity_W_per_m_K": 0.92, "conductivity_by_axis_W_per_m_K": {"a": 0.93, "b": 0.93, "c": 0.9}, "isotopically_pure_conductivity_W_per_m_K": 0.92, "conductivity_in_100_nm_grains_W_per_m_K": 0.76, "conductivity_by_axis_within_one_100_nm_grain_W_per_m_K": {"a": 0.77, "b": 0.77, "c": 0.73}, "frequency_below_which_heat_is_carried_in_100_nm_grains_cm-1": {"50%": 34, "90%": 145}, "percent_of_heat_by_the_lowest_three_branches_in_100_nm_grains": 70, "lattice_thermal_diffusivity_mm2_per_s": 0.59, "isochoric_heat_capacity_MJ_per_m3_K": 1.56, "heat_carriers": {"median_free_path_nm": 23, "median_speed_km_per_s": 1.8, "median_lifetime_ps": 8.7, "percent_of_heat_capacity_that_carries_half_the_heat": 0.46}, "frequency_below_which_heat_is_carried_cm-1": {"50%": 28, "90%": 119}, "percent_of_heat_by_frequency_cm-1": {"0 to 20": 26, "20 to 40": 46, "40 to 60": 8, "60 to 80": 3, "80 to 100": 4, "100 to 120": 4, "120 to 140": 1, "140 to 160": 3, "160 to 180": 1, "over 180": 4}, "percent_of_heat_by_branch": {"1": 24, "2": 37, "3": 16, "4": 1, "5": 1, "6": 1, "7 to 42": 20}, "modes_that_carry_the_most_heat": [{"branch": 2, "at": "q = (1/9, 0, 0)", "equivalent_wavevectors": 6, "frequency_cm-1": 11, "speed_km_per_s": 2.1, "lifetime_ps": 63, "percent_of_heat": 6.5}, {"branch": 3, "at": "q = (1/9, 0, 0)", "equivalent_wavevectors": 6, "frequency_cm-1": 24, "speed_km_per_s": 4.2, "lifetime_ps": 14, "percent_of_heat": 5.8}, {"branch": 2, "at": "q = (1/9, 0, 1/3)", "equivalent_wavevectors": 6, "frequency_cm-1": 18, "speed_km_per_s": 2.2, "lifetime_ps": 40, "percent_of_heat": 4.4}, {"branch": 2, "at": "q = (0, 1/9, 1/3)", "equivalent_wavevectors": 6, "frequency_cm-1": 17, "speed_km_per_s": 2.1, "lifetime_ps": 37, "percent_of_heat": 3.7}, {"branch": 1, "at": "q = (1/9, 0, 0)", "equivalent_wavevectors": 6, "frequency_cm-1": 9, "speed_km_per_s": 1.8, "lifetime_ps": 44, "percent_of_heat": 3.5}, {"branch": 1, "at": "q = (0, 1/9, 1/3)", "equivalent_wavevectors": 6, "frequency_cm-1": 17, "speed_km_per_s": 2.0, "lifetime_ps": 31, "percent_of_heat": 2.9}, {"branch": 3, "at": "q = (1/9, 0, 1/3)", "equivalent_wavevectors": 6, "frequency_cm-1": 35, "speed_km_per_s": 4.2, "lifetime_ps": 6.8, "percent_of_heat": 2.6}, {"branch": 3, "at": "q = (0, 1/9, 1/3)", "equivalent_wavevectors": 6, "frequency_cm-1": 34, "speed_km_per_s": 4.2, "lifetime_ps": 6.6, "percent_of_heat": 2.5}], "heat_capacity_weighted_anharmonic_linewidth_percent_of_frequency": 5.6, "cubic_forces_at_classical_thermal_displacements_percent_of_harmonic": 29, "four_phonon_percent_of_heat_carrying_phonons_scattering": 21, "tunnelling_percent_of_conductivity": 27}, "ground_state": {"method": "r²SCAN+rVV10", "program": "dft", "energy_above_hull_meV_per_atom": 63, "magnetic_order": "none"}, "notes_on_the_results": {"notes": ["The conductivity would be 21% higher without four-phonon scattering, and unchanged in the relaxation-time approximation.", "Our own correction for the longest sound waves, which phono3py's mesh samples poorly, gives 11% of the conductivity.", "The grains' walls are taken to scatter every phonon. The conductivity in grains includes 0.24 W/(m K) of tunnelling, which was calculated again with the walls' scattering added to the modes' widths. The values by axis within one grain include tunnelling.", "Tunnelling isn't calculated again for the mean values without four-phonon scattering and with one isotope of each element, but is held at 0.24 W/(m K).", "By the fitted force constants, the lowest optical mode at Γ is 47 cm⁻¹, with 46% of its kinetic energy on Bi, 35% on Y (35% on Y2) and 18% on S; and the lowest mode of the waves that double the cell, at q = (1/2, 0, 1/2), is 33 cm⁻¹, moving the atoms mostly perpendicular to c, with 44% of its kinetic energy on Bi, 21% on Y (17% on Y2), 21% on S and 14% on Ag. Under 40 cm⁻¹ the fit can be off by tens of cm⁻¹, and can hide a weak instability. A mode can be low because its atoms are heavy, so these shares needn't show which atom is held most loosely.", "At 600 K its phonons are strongly damped. Heat then also shifts their frequencies, which is left out, and can change the value by a third or more.", "A separate calculation of its harmonic spectrum, by frozen waves, found no imaginary mode at its own wavevectors."]}, "run_times": {"this_property": ["Drawing of randomly displaced supercells: 2 s on 4 vCPUs (AMD EPYC).", "r²SCAN+rVV10 single point, 104 runs: from 7 s (42 atoms, 4 k-points) to 35 s (70 atoms, 12 k-points) on 16 vCPUs, summing to 25 min.", "r²SCAN DFPT permittivity and Born charges with their ground state (14 atoms, 50 k-points, further k-points of its own for the field's response): 22 s on 16 vCPUs (AMD EPYC).", "phono3py and FourPhonon, phonon Boltzmann transport with three-phonon scattering and randomly sampled four-phonon processes, after a fit of force constants to given forces (14 atoms, 729 three-phonon q-points): 5.5 min on 16 vCPUs (AMD EPYC).", "Together these used 8.2 vCPU-hours."]}}